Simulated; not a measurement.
{"formula": "AgInSn", "space_group": "Ima2", "property": "plasma frequency and Fermi velocity", "method": {"name": "r²SCAN", "program": "The DFT code and BoltzTraP2 26.3.1", "known_error": "In our tests on 28 metals, its plasma frequencies missed the measured ones by 13% in the median and were mostly too high, most of all in the magnets Fe and FeSn, at 1.7 and 2.6 times the measured."}, "notes": ["BoltzTraP2 interpolated the bands from 1728 irreducible k-points. The sums over the Fermi surface are at 300 K, without spin–orbit coupling. The plasma frequency is Drude's, unscreened. All electrons are taken to have one mean free path λ, which isn't calculated. Correlations that make electrons heavier are left out.", "The remaining notes are on the crystal's structure and ground state.", "r²SCAN puts grey tin, the reference for Sn, about 0.1 eV per atom too far below white tin, the metal (against the real difference in Mehl et al., arXiv:2010.07168). So a metal's formation energy can be about 0.1 eV too high for each Sn atom, as our fit to measured intermetallics also finds, with a wide scatter. That changes its energy above the hull only where elemental Sn is a competing phase."], "structure": {"cell": {"a": 5.805, "b": 6.9, "c": 6.874}, "sites": [["Ag", "4a", 0, 0, 0], ["In", "4b", 0.25, 0.1594, 0.3399], ["Sn", "4b", 0.25, 0.6541, 0.1526]], "relaxed_in": "r²SCAN", "starting_structure": "a calculated one from the Alexandria database"}, "values": {"plasma_frequency_eV": 6.96, "rms_fermi_velocity_1e5_m_per_s": 10.3, "resistivity_times_mean_free_path_1e-16_ohm_m2": 11.2, "lowest_plasma_frequency_eV": 6.76, "highest_plasma_frequency_eV": 7.19, "resistivity_times_mean_free_path_along_best_axis_1e-16_ohm_m2": 10.6, "resistivity_times_mean_free_path_along_worst_axis_1e-16_ohm_m2": 11.8}, "ground_state": {"method": "r²SCAN", "program": "dft", "energy_above_hull_meV_per_atom": 89, "magnetic_order": "none"}, "notes_on_the_results": {"notes": ["The plasma frequency is 7.19 eV along a, 6.93 along b and 6.76 along c, with a root mean square of 6.96. On their own k-mesh, these sums have 0.40 states per eV and atom at the Fermi level.", "The resistivity times λ is 10.6 × 10⁻¹⁶ Ω m² along a, 11.2 along b and 11.8 along c, with a harmonic mean of 11.2."]}, "run_times": {"this_property": ["r²SCAN single point with band energies (6 atoms, 7×7×7 k-mesh, bands at 95 k-points): 21 s on 4 vCPUs (AMD EPYC).", "r²SCAN single point with band energies, 6 runs (6 atoms, 7×7×7 k-mesh): from 15 s (bands at 244 k-points) to 38 s (bands at 1,728 k-points) on 16 vCPUs (AMD EPYC), summing to 2.1 min.", "BoltzTraP2, band interpolation and Boltzmann transport, 4 runs (6 atoms, 6 bands): from 14 s (621 irreducible k-points) to 30 s (1,728 irreducible k-points) on 4 vCPUs (AMD EPYC), summing to 77 s.", "Together these used 40 vCPU-minutes."]}}